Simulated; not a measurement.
{"formula": "Cu2Sc2O5", "space_group": "Pna2_1", "property": "electric field gradients and quadrupole couplings", "method": {"name": "r²SCAN", "program": "dft", "known_error": "In our tests on 74 crystals, none a known magnet or with a U, 83 quadrupole couplings lay typically 10% from the measured ones, but small ones can be far off, and in four salts with nearly degenerate d orbitals Fe's Mössbauer splittings were mostly 1.6 to 3 times too large."}, "notes": ["The gradients are for atoms at rest. Vzz is the tensor's principal value of largest size. A coupling is the size of eQVzz/h, for the isotope's tabulated quadrupole moment Q (Stone, IAEA, INDC(NDS)-0833, 2021). A site's number counts its element's sites in the structure's order.", "The gradients are those of the magnetic state, whose order, uneven filling of the orbitals or slight distortion can give a site a gradient or an asymmetry that the structure's symmetry forbids. Where it makes a site's atoms differ, the largest is given. An NQR line leaves out the hyperfine field of that order, which would split it.", "The remaining notes are on the crystal's structure and ground state.", "r²SCAN can choose the wrong magnetic order, or give one to a crystal that really has none."], "caution": "The crystal's structure or ground state is in some doubt; see the notes after the results.", "values": {"sites": {"Cu1": {"Vzz_1e21_V_per_m2": -8.02, "asymmetry": 0.35, "Vzz_axis": "at 72° to its shortest bond (to O)", "isotope": "63Cu", "quadrupole_coupling_size_MHz": 42.7, "highest_NQR_line_MHz": 21.8}, "Cu2": {"Vzz_1e21_V_per_m2": -7.6, "asymmetry": 0.36, "Vzz_axis": "at 72° to its shortest bond (to O)", "isotope": "63Cu", "quadrupole_coupling_size_MHz": 40.4, "highest_NQR_line_MHz": 20.6}, "Sc1": {"Vzz_1e21_V_per_m2": 2.77, "asymmetry": 0.39, "isotope": "45Sc", "quadrupole_coupling_size_MHz": 14.7, "highest_NQR_line_MHz": 3.11}, "Sc2": {"Vzz_1e21_V_per_m2": 3.0, "asymmetry": 0.29, "isotope": "45Sc", "quadrupole_coupling_size_MHz": 16.0, "highest_NQR_line_MHz": 3.39}, "O1": {"Vzz_1e21_V_per_m2": -3.82, "asymmetry": 0.09, "isotope": "17O", "quadrupole_coupling_size_MHz": 2.36, "highest_NQR_line_MHz": 0.708}, "O2": {"Vzz_1e21_V_per_m2": 4.31, "asymmetry": 0.14, "isotope": "17O", "quadrupole_coupling_size_MHz": 2.67, "highest_NQR_line_MHz": 0.798}, "O3": {"Vzz_1e21_V_per_m2": -5.12, "asymmetry": 0.54, "isotope": "17O", "quadrupole_coupling_size_MHz": 3.17, "highest_NQR_line_MHz": 0.904}, "O4": {"Vzz_1e21_V_per_m2": 4.28, "asymmetry": 0.2, "isotope": "17O", "quadrupole_coupling_size_MHz": 2.65, "highest_NQR_line_MHz": 0.787}, "O5": {"Vzz_1e21_V_per_m2": -3.72, "asymmetry": 0.06, "isotope": "17O", "quadrupole_coupling_size_MHz": 2.3, "highest_NQR_line_MHz": 0.69}}}, "structure": {"cell": {"a": 10.439, "b": 3.217, "c": 12.016}, "sites": [["Cu", "4a", 0.0095, 0.1556, 0], ["Cu", "4a", 0.2398, 0.3517, 0.1099], ["Sc", "4a", 0.0397, 0.2829, 0.7202], ["Sc", "4a", 0.2105, 0.2831, 0.3902], ["O", "4a", 0.0682, 0.2158, 0.1546], ["O", "4a", 0.0799, 0.7736, 0.3574], ["O", "4a", 0.1247, 0.2103, 0.555], ["O", "4a", 0.1703, 0.7857, 0.7524], ["O", "4a", 0.1812, 0.2898, 0.9549]], "relaxed_in": "r²SCAN", "starting_structure": "a measured one from the Crystallography Open Database"}, "ground_state": {"method": "r²SCAN", "program": "dft", "energy_above_hull_meV_per_atom": 40, "magnetic_order": "antiferromagnetic"}, "notes_on_the_results": {"notes": ["By Löwdin's projections, Cu1's d orbitals hold 9.32 electrons, and dxy + dx²−y² − (dxz + dyz)/2 − dz² is −0.54, with z along the axis of Vzz; Cu2's d orbitals hold 9.32 electrons, and dxy + dx²−y² − (dxz + dyz)/2 − dz² is −0.53, with z along the axis of Vzz. These counts move charge from anions to cations, so they compare only between sites with like neighbours, and to about 0.03 electron. A positive imbalance makes Vzz more positive, but uneven p orbitals, which aren't counted, often outweigh it.", "The remaining notes are on the crystal's structure and ground state.", "Without a U, the gap in r²SCAN of a compound with moments on an open d shell can be several times too narrow."]}, "run_times": {"this_property": ["r²SCAN single point with electric field gradients (36 atoms, 108 k-points, spin-polarised): 1.7 min on 16 vCPUs (AMD EPYC).", "r²SCAN single point (36 atoms, 108 k-points, spin-polarised): 1.7 min on 16 vCPUs (AMD EPYC).", "Together these used 55 vCPU-minutes."]}}